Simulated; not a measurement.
{"material": "amorphous SiO₂/largely crystalline HfO₂ with an oxide layer of 75% Gd and 25% Zr", "family": "dipole layers between amorphous silica and largely crystalline hafnia", "design": {"dopant": "Zr", "codopant": "Gd", "share": 75}, "added_cations_1e14_per_cm2": {"Gd": 5.44, "Zr": 1.81}, "method": "Learned potentials made this structure. NEP89 quenched the two films, and PET-MAD relaxed them, and then, with every mass set to 25 u, melted the middle of the stack at 5000 K, held it at 3200 K for 4.5 ps, cooled it to 1400 K in 9 ps and then to 100 K, and relaxed it. r²SCAN in VASP at 420 eV (PAW, Γ point, dipole correction) then relaxed it for up to 12 steps, towards 0.12 eV/Å. Atoms tagged 0 stayed where the potentials put them, and those tagged 2 moved as one body. A threshold shift is the vacuum step of a blank, which is the same stack with a layer of HfO₂, less this stack's. The learned potential is poor for open 4f shells, so it melted Y in place of Gd, and only the DFT relaxation tells the two apart. There Gd is trivalent, with its 4f electrons held in the core, so their levels are left out of the gap. Our DFT code has no PAW file of Eu, Gd or Yb with 4f in the core, so VASP calculated these cells. The undoped ones are our DFT code's.", "check_against_measurements": "This method missed its check: for six elements, differences between mean shifts were 0.32 V off, where 0.25 was allowed and predicting no change gives 0.44. That supports a large change's direction, and not its size. The other quantities are unchecked. Measured with Gd alone, in other stacks: about −0.35 V from a cap of unknown dose, though +0.11 V without the gate's silicon overlayer (Caraveo-Frescas et al., Applied Physics Letters, 2012). No measured shift was compared for Zr.", "limits": "There is no silicon channel, gate metal or fixed charge, and the layer was put at the interface by hand. The potentials have no explicit long-range electrostatics. PET-MAD's energies favour large dipoles more than r²SCAN's do, so it probably exaggerates differences between layers. The slab's free faces can set its gap. The melt's height is fixed by an assumed volume for each oxide, which the added thickness mostly repeats.", "note": "This is one small glass. Its step scatters from glass to glass by 0.6 to 1.2 V, depending on the layer, so only the mean of many is a prediction. A state's shares are of its weight inside VASP's PAW spheres, and another division would give other shares.", "zero_of_the_shifts": "The blank only adds HfO₂ to HfO₂, which should shift nothing, yet its vacuum step lies 0.26 ± 0.05 V from that of the stack with no layer, for an unknown cause. So the zero of these shifts is unsure by about that much, and those from the blank were mostly more negative than the measured ones. This layer's mean shift is negative from the blank and positive from the stack with no layer, so the calculation doesn't show which way it moves a threshold.", "threshold_shift_of_all_cells_V": {"mean": -0.244, "standard_error": 0.07, "cells": 128, "mean_from_the_stack_with_no_layer": 0.021}, "r2SCAN": {"vacuum_step_hafnia_less_silica_eV": -1.418, "slab_gap_eV": 4.126, "highest_filled_state_shares": {"Si": 0.0, "O": 0.91, "Hf": 0.01, "Gd": 0.07, "Zr": 0.0}, "lowest_empty_state_shares": {"Si": 0.0, "O": 0.14, "Hf": 0.8, "Gd": 0.0, "Zr": 0.05}, "threshold_shift_V": 0.045, "largest_force_left_eV_per_angstrom": 0.075, "dopants": {"Gd": {"effective_coordination_number": 5.3, "oxygen_bond_angstrom": 2.296, "share_of_its_oxygens_on_Si": 0.39, "share_of_its_oxygens_on_Hf": 0.61}, "Zr": {"effective_coordination_number": 4.46, "oxygen_bond_angstrom": 2.031, "share_of_its_oxygens_on_Si": 0.1, "share_of_its_oxygens_on_Hf": 0.7}}, "Si_O_Si_bridges": 42, "oxygens_on_one_Si": 12, "O_O_bonds": 0}, "structure_from_the_learned_potentials": {"cell_angstrom": [10.5, 10.5, 29.0], "elements": "Si Si Si O Si O Si O O O O Si Si Si Si O O Si O Si Si O O Si O Si O O Si O O Si O Si O Si Si O Si Si Si O O O O O O O O Si O O O O Si O O O O O O O O O O O O O O O O O O Hf Hf O O O O O O O O O Hf O O O O O O O O Hf O O O Hf O Hf O O Hf O Hf Hf Hf O O O Hf O O Hf Hf O O Hf O O Hf Hf O O O Hf Hf O O Hf Hf O Hf O O O O Hf Hf O O Hf O O O O Gd Gd Gd O Gd Gd O O Zr O O O O O Gd O O O Zr", "tags": "101111000111011101011101101001101000010001110000010101001001000001010111211112112111222122212111221211221122222222112222112121111211212112121221111111111111111111111", "positions_angstrom": [[4.431, 8.271, 12.724], [4.583, 10.281, 6.069], [4.518, 6.15, 10.444], [1.03, 2.97, 13.097], [9.088, 0.501, 16.75], [8.568, 6.344, 10.011], [7.96, 3.932, 8.455], [3.571, 0.845, 5.311], [2.392, 4.998, 7.573], [2.631, 1.14, 12.273], [5.719, 6.84, 9.608], [9.972, 8.851, 12.017], [2.43, 1.911, 5.828], [3.873, 0.605, 11.386], [4.417, 3.112, 10.38], [3.266, 0.598, 9.866], [4.439, 0.126, 7.672], [1.757, 2.457, 11.743], [9.932, 1.533, 7.327], [8.607, 5.09, 11.1], [9.756, 1.2, 11.004], [5.009, 4.585, 10.625], [4.771, 2.489, 8.85], [1.623, 8.785, 14.167], [1.651, 2.816, 18.742], [3.667, 1.329, 8.474], [3.141, 6.313, 9.652], [2.744, 3.464, 5.4], [8.448, 7.494, 6.626], [10.083, 5.052, 11.704], [4.433, 9.666, 11.847], [3.612, 7.319, 6.356], [4.324, 6.907, 11.844], [7.721, 10.218, 5.887], [0.664, 5.128, 5.707], [2.115, 6.365, 8.404], [6.062, 6.389, 8.094], [8.193, 3.856, 10.067], [2.249, 4.91, 5.948], [8.604, 1.15, 8.181], [9.87, 1.815, 5.724], [2.843, 3.282, 10.823], [10.358, 10.449, 11.917], [10.078, 8.35, 10.49], [9.361, 3.34, 5.386], [0.924, 1.578, 5.259], [7.606, 2.42, 7.996], [9.434, 7.773, 7.904], [8.337, 8.736, 5.585], [9.799, 7.2, 9.38], [4.711, 6.505, 7.234], [4.997, 1.877, 11.376], [7.852, 10.403, 7.5], [6.008, 4.895, 16.362], [9.651, 4.77, 6.13], [9.295, 4.494, 7.702], [0.668, 6.395, 9.094], [6.132, 10.405, 5.542], [3.072, 6.178, 5.3], [8.889, 10.354, 15.273], [4.128, 8.732, 5.77], [7.008, 7.414, 7.32], [8.808, 6.131, 5.795], [6.715, 4.896, 8.084], [2.352, 7.602, 7.366], [1.322, 7.878, 15.471], [8.712, 0.802, 5.144], [0.664, 8.283, 12.956], [2.51, 1.845, 7.455], [8.998, 0.739, 9.674], [8.575, 8.695, 12.789], [0.591, 2.052, 10.67], [8.619, 1.731, 23.783], [3.21, 6.958, 19.709], [5.763, 1.846, 18.408], [3.562, 5.49, 15.452], [4.842, 0.012, 18.228], [8.589, 3.482, 21.828], [2.084, 5.339, 19.849], [10.272, 1.588, 16.383], [0.935, 8.717, 23.856], [2.034, 8.714, 20.094], [7.754, 0.937, 17.594], [9.395, 5.242, 20.213], [4.744, 5.22, 22.312], [8.623, 8.724, 23.792], [8.586, 10.471, 21.836], [4.365, 3.633, 18.075], [5.864, 3.473, 22.016], [3.374, 1.724, 23.794], [8.592, 6.982, 21.827], [0.418, 4.859, 15.984], [0.619, 6.976, 22.027], [8.698, 3.401, 19.698], [9.693, 1.697, 20.142], [7.518, 6.228, 18.288], [3.375, 8.715, 23.783], [7.333, 6.973, 23.409], [9.885, 8.79, 20.18], [9.999, 5.228, 22.314], [8.836, 2.932, 14.376], [9.742, 10.071, 17.928], [7.328, 3.477, 23.409], [3.34, 6.953, 21.834], [8.653, 7.161, 19.702], [8.44, 0.043, 19.656], [9.999, 8.723, 22.325], [3.334, 10.476, 21.838], [3.335, 3.464, 21.829], [3.373, 5.211, 23.789], [10.0, 1.725, 22.321], [0.933, 1.726, 23.851], [0.93, 5.226, 23.846], [7.331, 10.475, 23.417], [3.43, 10.273, 19.707], [4.559, 6.842, 18.021], [0.612, 3.475, 22.03], [2.084, 10.471, 23.426], [6.184, 8.721, 23.84], [0.613, 10.473, 22.043], [5.775, 5.195, 18.312], [3.101, 3.674, 19.733], [6.178, 5.224, 23.838], [4.15, 8.868, 16.196], [8.62, 5.232, 23.779], [0.865, 3.139, 16.993], [4.408, 3.66, 15.754], [4.566, 8.669, 20.157], [2.537, 2.631, 15.955], [2.083, 6.967, 23.419], [0.781, 8.791, 18.538], [2.059, 7.31, 17.992], [4.743, 1.725, 22.318], [6.454, 0.475, 13.857], [6.181, 1.73, 23.842], [4.236, 1.754, 20.044], [6.979, 1.291, 19.956], [4.751, 8.719, 22.316], [7.32, 9.31, 14.264], [5.859, 10.474, 22.032], [9.484, 3.866, 17.877], [2.083, 3.471, 23.417], [5.865, 6.97, 22.018], [9.921, 7.208, 18.078], [6.867, 3.596, 18.943], [2.141, 10.311, 18.07], [6.984, 2.434, 13.193], [9.964, 4.638, 13.789], [6.489, 5.808, 14.287], [1.595, 10.342, 14.608], [10.254, 1.275, 14.014], [5.909, 8.614, 17.678], [8.524, 5.855, 15.103], [4.664, 5.278, 20.158], [3.073, 7.204, 16.249], [5.799, 7.997, 13.542], [7.416, 8.777, 19.363], [7.035, 8.296, 15.929], [5.127, 1.823, 16.395], [7.614, 5.021, 12.427], [3.334, 0.414, 16.255], [3.147, 8.308, 13.715], [8.787, 1.81, 12.099], [5.449, 3.799, 14.05], [9.276, 5.669, 16.904]]}, "structure_after_r2SCAN": {"cell_angstrom": [10.5, 10.5, 29.0], "elements": "Si Si Si O Si O Si O O O O Si Si Si Si O O Si O Si Si O O Si O Si O O Si O O Si O Si O Si Si O Si Si Si O O O O O O O O Si O O O O Si O O O O O O O O O O O O O O O O O O Hf Hf O O O O O O O O O Hf O O O O O O O O Hf O O O Hf O Hf O O Hf O Hf Hf Hf O O O Hf O O Hf Hf O O Hf O O Hf Hf O O O Hf Hf O O Hf Hf O Hf O O O O Hf Hf O O Hf O O O O Gd Gd Gd O Gd Gd O O Zr O O O O O Gd O O O Zr", "tags": "101111000111011101011101101001101000010001110000010101001001000001010111211112112111222122212111221211221122222222112222112121111211212112121221111111111111111111111", "positions_angstrom": [[4.522, 8.36, 12.706], [4.583, 10.281, 6.069], [4.532, 6.206, 10.444], [1.145, 3.152, 13.035], [9.276, 0.733, 16.673], [8.57, 6.387, 9.99], [7.96, 3.932, 8.455], [3.571, 0.845, 5.311], [2.392, 4.998, 7.573], [2.635, 1.266, 12.232], [5.725, 6.887, 9.593], [10.11, 8.926, 11.98], [2.43, 1.911, 5.828], [3.879, 0.686, 11.374], [4.455, 3.171, 10.347], [3.257, 0.613, 9.864], [4.439, 0.126, 7.672], [1.796, 2.594, 11.667], [9.932, 1.533, 7.327], [8.677, 5.127, 11.056], [9.821, 1.25, 10.966], [5.046, 4.643, 10.613], [4.771, 2.489, 8.85], [1.746, 8.912, 14.156], [1.892, 3.12, 18.648], [3.667, 1.329, 8.474], [3.147, 6.34, 9.657], [2.744, 3.464, 5.4], [8.448, 7.494, 6.626], [10.186, 5.096, 11.563], [4.437, 9.756, 11.852], [3.612, 7.319, 6.356], [4.374, 6.993, 11.838], [7.721, 10.218, 5.887], [0.664, 5.128, 5.707], [2.115, 6.365, 8.404], [6.062, 6.389, 8.094], [8.2, 3.882, 10.068], [2.249, 4.91, 5.948], [8.604, 1.15, 8.181], [9.87, 1.815, 5.724], [2.876, 3.377, 10.734], [10.509, 10.506, 11.814], [10.166, 8.347, 10.482], [9.361, 3.34, 5.386], [0.924, 1.578, 5.259], [7.606, 2.42, 7.996], [9.434, 7.773, 7.904], [8.337, 8.736, 5.585], [9.824, 7.214, 9.372], [4.711, 6.505, 7.234], [5.003, 1.945, 11.36], [7.852, 10.403, 7.5], [6.264, 5.071, 16.322], [9.651, 4.77, 6.13], [9.295, 4.494, 7.702], [0.667, 6.381, 9.072], [6.132, 10.405, 5.542], [3.072, 6.178, 5.3], [9.01, 10.542, 15.225], [4.128, 8.732, 5.77], [7.008, 7.414, 7.32], [8.808, 6.131, 5.795], [6.715, 4.896, 8.084], [2.352, 7.602, 7.366], [1.454, 8.042, 15.485], [8.712, 0.802, 5.144], [0.811, 8.383, 12.933], [2.51, 1.845, 7.455], [9.02, 0.766, 9.673], [8.722, 8.812, 12.775], [0.609, 2.169, 10.63], [8.856, 2.041, 23.675], [3.452, 7.255, 19.614], [5.998, 2.136, 18.337], [3.942, 5.815, 15.34], [5.029, 0.328, 18.13], [8.826, 3.792, 21.72], [2.344, 5.639, 19.757], [10.471, 1.804, 16.288], [1.171, 9.027, 23.748], [2.28, 9.014, 20.01], [7.958, 1.196, 17.517], [9.644, 5.54, 20.119], [4.98, 5.529, 22.204], [8.859, 9.034, 23.684], [8.823, 10.78, 21.728], [4.591, 3.924, 18.004], [6.1, 3.783, 21.908], [3.61, 2.034, 23.686], [8.828, 7.291, 21.719], [0.671, 5.084, 15.919], [0.856, 7.286, 21.919], [8.937, 3.707, 19.61], [9.921, 2.004, 20.043], [7.747, 6.516, 18.244], [3.611, 9.024, 23.675], [7.57, 7.282, 23.301], [10.141, 9.086, 20.094], [10.236, 5.538, 22.206], [9.002, 3.101, 14.34], [9.952, 10.322, 17.851], [7.564, 3.787, 23.301], [3.576, 7.263, 21.726], [8.908, 7.461, 19.611], [8.678, 0.337, 19.579], [10.236, 9.032, 22.217], [3.57, 10.786, 21.73], [3.571, 3.774, 21.721], [3.609, 5.52, 23.681], [10.236, 2.035, 22.213], [1.169, 2.035, 23.743], [1.166, 5.535, 23.738], [7.567, 10.784, 23.309], [3.648, 10.576, 19.613], [4.789, 7.094, 17.921], [0.848, 3.785, 21.922], [2.32, 10.781, 23.318], [6.42, 9.03, 23.732], [0.849, 10.782, 21.935], [6.022, 5.468, 18.231], [3.338, 3.97, 19.641], [6.415, 5.534, 23.73], [4.364, 9.133, 16.129], [8.856, 5.542, 23.671], [1.052, 3.361, 16.917], [4.595, 3.911, 15.719], [4.803, 8.976, 20.036], [2.741, 2.911, 15.883], [2.319, 7.277, 23.311], [1.022, 9.076, 18.458], [2.313, 7.617, 17.926], [4.979, 2.034, 22.21], [6.524, 0.59, 13.868], [6.417, 2.04, 23.734], [4.471, 2.054, 19.962], [7.2, 1.56, 19.863], [4.987, 9.028, 22.208], [7.457, 9.459, 14.211], [6.095, 10.784, 21.924], [9.732, 4.127, 17.799], [2.32, 3.781, 23.309], [6.102, 7.279, 21.91], [10.165, 7.501, 18.004], [7.104, 3.876, 18.872], [2.349, 10.612, 17.995], [7.114, 2.579, 13.243], [10.122, 4.829, 13.699], [6.635, 6.018, 14.282], [1.75, 10.478, 14.549], [10.433, 1.406, 13.934], [6.135, 8.892, 17.657], [8.741, 6.085, 15.054], [4.912, 5.576, 20.068], [3.315, 7.471, 16.161], [5.932, 8.161, 13.46], [7.682, 9.071, 19.316], [7.179, 8.42, 15.838], [5.386, 2.124, 16.327], [7.765, 5.108, 12.429], [3.572, 0.685, 16.17], [3.279, 8.384, 13.762], [8.88, 1.814, 12.112], [5.58, 3.996, 14.01], [9.554, 5.949, 16.82]]}, "run_times": ["melt and quench of 2 cells with the learned potential PET-MAD, 64 runs (165 atoms): 2,067 to 12,737 s each on 4 vCPUs (AMD EPYC, Intel Xeon).", "r²SCAN relaxation in VASP, 128 runs (165 atoms): 1,001 to 4,158 s each on 16 vCPUs (AMD EPYC, Intel Xeon).", "HSE06 single point in VASP, 4 runs (165 atoms): 1,374 to 1,859 s each on 16 vCPUs (AMD EPYC, Intel Xeon)."]}